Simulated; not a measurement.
{"film": "amorphous In–Ga oxide (In:Ga = 2:1)", "defect": "an oxygen vacancy", "method": "Plane-wave PAW DFT in VASP 6.6.1, with the potentials In_d, Ga_d_GW, Zn, O and H, at 450 eV, in a periodic amorphous cell of about 72 metal atoms, made self-consistent at the one k-point (¼, ¼, ¼). Each run begins with a rough one in PBEsol, which in a charged cell gives a BRMIX warning, as it starts from neutral atoms. Every run is a single point at a structure that r²SCAN relaxed in our DFT code, in a cell that a learned potential had quenched. A defect's structure is a minimum from a search about one site. It needn't be the lowest there, nor its charge the stable one. The cell has one defect for about 100 O, and a uniform background cancels any charge. Its O are matched to the perfect film's by the least movement, which also names any vacant site, and a distance from the defect is from the nearest of that site and its H. The O K edge is the absorption of X-rays by one O's 1s electron, in the dipole approximation, as the mean of three polarisations. The cell is made self-consistent, without spin, with a whole 1s electron or half of one taken from that O and from the cell, in the meta-GGA r²SCAN or LAK. With that density held, the empty levels are found at four special k-points. A line's energy is its level, plus the cost in total energy of the whole hole in the same functional, plus one constant for each method, which puts crystalline ZnO's highest peak at 537.6 eV, the median of seven published spectra, which span 1.1 eV. Lines are Gaussians, 1 eV wide at half height, and there are no vibrations or excitations of a second electron. Everything is for 528 to 548 eV. The edge is where the cross-section first reaches 0.25 Mb, the mean energy is weighted by it, and a peak is a maximum that stands out by 3% of the highest. An initial-state shift is the depth of r²SCAN's 1s level with no hole, less the mean in the perfect cell. For that, the levels of the half of the atoms that lie furthest from the defect are aligned with the perfect cell's. The O is the hydroxyl's, or at a vacancy the one within 4 Å whose level the vacancy changes most, up or down. It's compared with the O at the same site of the perfect film. A film's spectrum would be the mean over all its O. In, Ga and Zn count as bonded to O within 2.65, 2.35 and 2.5 Å, and to H within 2.45, 2.2 and 2.25, and H to O within 1.3.", "film's_making": "The film is modelled by 8 cubic, periodic and stoichiometric cells of 180 atoms, with no surface and no hydrogen of their own. A learned potential cooled each from a melt, at 10 K/ps from 1,900 to 700 K, at no pressure. r²SCAN relaxed the cells to zero pressure, though a cube keeps a shear stress of about 1 GPa, and aged them: it put a vacancy (neutral, and +2) or a proton at each O, or a hydride beside each metal atom, relaxed, undid that and relaxed again, and kept any form that was over 0.04 eV lower with no O–O or metal–metal bond. A wider search can still find lower ones. A sputtered or ALD film isn't made so, and its structure may differ.", "known_errors": "At three sites in r²SCAN with a whole hole, a 3×3×3 mesh in place of the four k-points changed the cross-section by 1% on average, and moved the edge and peaks by at most 0.1 eV, though a faint peak can come or go. No larger cell was tried, and no second code has repeated a spectrum.", "lab_check": "Six measured peaks of crystalline β-Ga₂O₃, In₂O₃ and Mg(OH)₂ were compared with our nearest ones. On the scale that we had fixed beforehand, from the highest peaks of ZnO and MgO, r²SCAN's with a whole hole were 1.0 eV off on average, or 30% of the peaks' spacing, which misses our bar of 15%. That matched different peaks of MgO, so after seeing the spectra we set the scale here on ZnO alone. On it the miss is 0.5 eV (15%) with a whole hole in either functional, which is no fresh test. Half a hole does as well on the oxides, but gives no separate first peak in the hydroxide. The heights weren't checked, and we found no measured spectrum of a film like these or of a defect.", "series": "O K edges: oxygen vacancies in amorphous In–Ga oxide (In:Ga = 2:1)", "cell": {"name": "cell 1, site 177", "atoms_with_no_defect": "In48 Ga24 O108", "side_Å": 13.25, "film's_density_g/cm³": 6.44}, "charge": "0", "metals_about_the_vacant_site_in_the_perfect_film": "In3Ga", "atoms_within_4_Å_of_the_defect_or_described_below,_by_their_numbers_in_this_cell,_xyz_in_Å": "the vacant site: 0.00 0.00 0.00; In 9: -0.72 1.00 1.19; O 106: 1.45 -0.61 1.18; In 25: -1.55 -0.09 -1.23; Ga 69: 0.73 -2.05 0.23; O 122: -0.98 -2.19 -0.45; In 34: 2.30 1.28 0.62; O 111: 1.11 2.47 -0.80; O 129: -0.11 -0.12 -2.83; O 87: 0.93 1.85 2.21; O 131: 1.84 -2.15 -1.23; Ga 63: -0.60 3.01 -1.25; Ga 71: 1.10 -1.50 -2.81; O 75: -2.19 0.39 2.53; O 172: -1.12 3.13 0.71; O 83: -2.11 1.99 -1.82; O 151: -0.12 -1.84 3.05; Ga 56: 1.63 -1.10 2.99; O 127: -3.59 0.06 -0.31; O 158: 1.07 -3.50 1.34; O 72: 3.58 1.31 -1.01; Ga 60: -1.92 -1.37 3.17", "about_this_form": ["In r²SCAN this form's highest filled level lies 0.3 to 0.7 eV under the conduction edge. ", "The film doesn't go back once this defect is undone, so its changes include a lasting rearrangement."], "O": "atom 106", "is": "the most changed O within 4 Å", "neighbours_(and_how_many_O_each_metal_has)": "Ga at 1.87 Å (4 O), Ga at 1.88 Å (4 O), In at 2.15 Å (5 O)", "from_the_defect_Å": 1.97, "in_the_perfect_film": "Ga at 1.81 Å (4 O), Ga at 1.96 Å (5 O), In at 2.08 Å (6 O)", "moved_from_there_Å": 0.67, "initial-state_shift_in_r²SCAN_eV": 0.85, "of_which_the_change_from_the_perfect_film_eV": 1.06, "absorption_in_the_perfect_film": {"cross-section_in_Mb_at_every_0.5_eV_from_528_eV": {"r²SCAN, whole hole": "0.00 0.00 0.00 0.00 0.00 0.02 0.06 0.14 0.25 0.38 0.66 0.98 1.04 0.91 0.73 0.58 0.49 0.46 0.52 0.61 0.69 0.77 0.82 0.85 0.90 0.84 0.76 0.67 0.53 0.44 0.39 0.35 0.32 0.30 0.29 0.30 0.30 0.30 0.31 0.31 0.35", "r²SCAN, half a hole": "0.00 0.00 0.00 0.00 0.01 0.04 0.10 0.16 0.22 0.33 0.55 0.84 0.98 0.97 0.95 0.76 0.54 0.50 0.58 0.65 0.70 0.77 0.84 0.99 1.08 1.05 1.03 0.92 0.74 0.60 0.51 0.46 0.42 0.38 0.36 0.36 0.35 0.34 0.33 0.36 0.41", "LAK, whole hole": "0.00 0.00 0.00 0.00 0.00 0.02 0.06 0.15 0.25 0.39 0.67 0.97 1.00 0.87 0.70 0.56 0.47 0.45 0.52 0.61 0.68 0.73 0.78 0.83 0.86 0.79 0.71 0.63 0.52 0.44 0.39 0.34 0.31 0.29 0.28 0.29 0.30 0.29 0.30 0.32 0.35"}, "peaks_in_eV_(and_Mb)": {"r²SCAN, whole hole": "533.8 (1.06), 540.0 (0.90)", "r²SCAN, half a hole": "534.1 (0.98), 540.0 (1.08)", "LAK, whole hole": "533.8 (1.01), 539.9 (0.86)"}, "edge_eV": {"r²SCAN, whole hole": 532.02, "r²SCAN, half a hole": 532.19, "LAK, whole hole": 531.99}, "mean_energy_eV": {"r²SCAN, whole hole": 538.73, "r²SCAN, half a hole": 539.07, "LAK, whole hole": 538.71}}, "absorption_with_the_defect": {"cross-section_in_Mb_at_every_0.5_eV_from_528_eV": {"r²SCAN, whole hole": "0.00 0.00 0.00 0.00 0.00 0.00 0.01 0.04 0.12 0.26 0.42 0.69 1.14 1.45 1.30 0.99 0.95 0.86 0.61 0.50 0.52 0.57 0.55 0.53 0.55 0.60 0.54 0.43 0.35 0.31 0.31 0.30 0.30 0.31 0.37 0.44 0.49 0.49 0.47 0.47 0.47", "r²SCAN, half a hole": "0.00 0.00 0.00 0.00 0.00 0.01 0.04 0.09 0.17 0.24 0.36 0.57 0.85 1.23 1.34 1.27 1.33 1.08 0.76 0.69 0.74 0.70 0.64 0.65 0.75 0.79 0.67 0.52 0.44 0.41 0.38 0.36 0.34 0.38 0.44 0.52 0.54 0.51 0.52 0.54 0.52", "LAK, whole hole": "0.00 0.00 0.00 0.00 0.00 0.00 0.01 0.05 0.13 0.27 0.44 0.72 1.17 1.43 1.24 0.95 0.93 0.83 0.57 0.45 0.48 0.53 0.51 0.49 0.52 0.57 0.52 0.41 0.33 0.31 0.31 0.31 0.30 0.31 0.36 0.43 0.48 0.48 0.46 0.46 0.47"}, "peaks_in_eV_(and_Mb)": {"r²SCAN, whole hole": "534.6 (1.46), 540.5 (0.60)", "r²SCAN, half a hole": "534.8 (1.35), 535.9 (1.33), 538.0 (0.74), 540.3 (0.79)", "LAK, whole hole": "534.5 (1.44), 540.5 (0.57)"}, "edge_eV": {"r²SCAN, whole hole": 532.47, "r²SCAN, half a hole": 532.55, "LAK, whole hole": 532.43}, "mean_energy_eV": {"r²SCAN, whole hole": 538.79, "r²SCAN, half a hole": 539.02, "LAK, whole hole": 538.76}}, "change_from_the_perfect_film_eV": {"edge": {"r²SCAN, whole hole": 0.45, "r²SCAN, half a hole": 0.36, "LAK, whole hole": 0.43}, "mean energy": {"r²SCAN, whole hole": 0.06, "r²SCAN, half a hole": -0.05, "LAK, whole hole": 0.05}}, "run_times": ["r²SCAN ground state, with core levels and field gradients, in VASP, 2 runs (179 to 180 atoms): 1,194 to 1,201 s each on 16 vCPUs (AMD EPYC).", "r²SCAN single point with a core hole, and its absorption at that density, in VASP, 2 runs (179 to 180 atoms): 2,135 to 2,484 s each on 16 vCPUs (AMD EPYC).", "r²SCAN single point with half a core hole, and its absorption at that density, in VASP, 2 runs (179 to 180 atoms): 2,452 to 2,961 s each on 16 vCPUs (Intel Xeon).", "LAK single point with a core hole, and its absorption at that density, in VASP, 2 runs (179 to 180 atoms): 2,564 to 2,697 s each on 16 vCPUs (AMD EPYC, Intel Xeon).", "LAK ground state, with core levels and field gradients, in VASP, 2 runs (179 to 180 atoms): 1,575 to 1,753 s each on 16 vCPUs (AMD EPYC)."]}